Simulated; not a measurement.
{"formula": "Ca2Ir4Ge3As", "space_group": "P-4m2", "property": "orbital make-up of the electronic states", "method": {"name": "r²SCAN, with Löwdin's projections of the states", "program": "our DFT code", "known_error": "In our tests on 61 crystals, our DFT code and VASP agreed within 0.05 eV on a centre and 1 point on a share nine times in ten, but another choice of orbitals often changes a share by 10 to 60% of itself, and typically moves a centre by 0.1 eV, or by 0.3 for an early metal's d and 0.7 for a metal's p."}, "notes": ["Our DFT code projects the states on free atoms' orbitals, made orthogonal by Löwdin's method, and our own script averages over energy, so counts and shares are approximate.", "A shell's centre is the mean energy of the middle 80% of its filled states, over all its element's atoms, and its marks are the means around their 10% and 90% points. Its count includes its share of the bonds, so a formally empty shell has one too.", "Energies are from the Fermi level, and states are counted down to −12 eV, or −17 for Ge 4s, Ge 4p, As 4s and As 4p. A shell may have gaps between its marks, so its centre is a mean and needn't be a level. Weight in a distant band can pull a mark far out, and the centre too.", "Densities of states are of both spins, and are converged to about 5%, except beside narrow peaks and in dips. Those at the Fermi level are averaged over about 0.1 eV, so beside a steep edge they take in its tail.", "The rest of the states lies in shells that aren't named, such as most elements' outer s, or in no orbital, as between the atoms. Most metals' empty p shells aren't projected on, so their neighbours' counts and shares take in part of that weight.", "The empty d shell of Ca is projected on for the shares, and not for the counts.", "The d shell of Ca is wide enough to take in part of the neighbours' states, so its weight at the Fermi level can be too high.", "These states are calculated without spin–orbit coupling, which would split Ir 5d."], "structure": {"cell": {"a": 4.253, "c": 9.962}, "sites": [["Ca", "2g", 0, 0.5, 0.2512], ["Ir", "1a", 0, 0, 0], ["Ir", "1b", 0.5, 0.5, 0], ["Ir", "2g", 0, 0.5, 0.6241], ["Ge", "1c", 0.5, 0.5, 0.5], ["Ge", "2g", 0, 0.5, 0.8704], ["As", "1d", 0, 0, 0.5]], "relaxed_in": "r²SCAN", "starting_structure": "a calculated one from the Alexandria database"}, "values": {"filled_shells": {"Ir 5d": {"electrons_per_atom": 8.2, "centre_eV": -3.1, "lower_mark_eV": -5.5, "upper_mark_eV": -1.3}, "Ge 4s": {"electrons_per_atom": 1.5, "centre_eV": -9.59, "lower_mark_eV": -10.9, "upper_mark_eV": -4.0}, "Ge 4p": {"electrons_per_atom": 3.0, "centre_eV": -4.14, "lower_mark_eV": -6.4, "upper_mark_eV": -1.0}, "As 4s": {"electrons_per_atom": 1.6, "centre_eV": -12.26, "lower_mark_eV": -13.5, "upper_mark_eV": -5.6}, "As 4p": {"electrons_per_atom": 3.6, "centre_eV": -4.76, "lower_mark_eV": -7.7, "upper_mark_eV": -0.8}}, "states_at_the_fermi_level_per_eV_per_atom": 0.41, "mean_states_per_eV_per_atom_in_ranges_from_the_fermi_level": {"−1.5 to 0 eV": 0.47, "−0.3 to 0 eV": 0.42, "0 to 0.3 eV": 0.42, "0 to 1.5 eV": 0.46}, "shares_at_the_fermi_level_percent": {"Ir 5d": 40, "Ge 4p": 20, "Ca 3d": 16, "As 4p": 11, "Ge 4s": 3, "As 4s": 1, "the rest": 9}, "states_at_the_fermi_level_per_eV_per_atom_of_its_element": {"Ca 3d": 0.33, "Ir 5d": 0.41, "Ge 4s": 0.046, "Ge 4p": 0.27, "As 4s": 0.032, "As 4p": 0.46}}, "ground_state": {"method": "r²SCAN", "program": "our DFT code", "energy_above_hull_meV_per_atom": 49, "magnetic_order": "none"}, "notes_on_the_results": {"notes": ["Within 1.5 eV of the Fermi level the density of states, per eV and atom and averaged over about 0.1 eV, is highest (0.66) at +1.30 eV. Within 1.5 eV of the Fermi level it is lowest (0.26) at +0.50 eV."]}, "run_times": {"this_property": ["Our DFT code, r²SCAN single point with density of states, 2 runs (10 atoms, 256 k-points, 1,792-point k-mesh for the density of states): 29 to 31 s each on 16 vCPUs (AMD EPYC).", "Of these, the runs added for the analysis of the shells (methods run: r²SCAN) used 8.3 vCPU-minutes.", "Of these, the runs added for the analysis of the Fermi level (methods run: r²SCAN) used 7.7 vCPU-minutes.", "A calculation may also rest on runs that weren't added for it."]}}